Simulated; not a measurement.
{"formula": "SrMg4Cu2", "space_group": "P4_2/mnm", "property": "optical response and colour of a metal", "method": {"name": "r²SCAN", "program": "dft", "known_error": "In our tests on 21 metals, its reflectance near 633 nm missed the measured one by 4 percentage points in the median, but by 19 to 28 in copper, TiN and AuAl₂, and in an earlier test by 38 in VN."}, "notes": ["The spectrum is that of independent particles, without local fields or spin–orbit coupling. The free electrons' damping isn't calculated, but taken as 0.1 eV. The transitions between bands are smeared by 0.1 eV, and their lifetimes, which would smooth peaks and dips, are left out.", "A reflectance is a flat surface's at normal incidence, and the colour is that of its mirror reflection in daylight. They and ε are means over polarisations. The film is free-standing and has that mean ε, and the sunlight is AM1.5G. The sphere is far smaller than the wavelength, and a value for a range is a mean over photon energy.", "r²SCAN puts the filled d bands of Cu too high, so any transitions from them begin too low, in a true metal by some tenths of an eV.", "The lowest plasmon is taken as the first energy at which ε₁ rises through zero with an ε₂ under 2, or under 5 if that zero is sharp. The strongest peak of energy loss can lie far higher. Over 8 eV ε₁ often grazes zero, so the plasmon can be many eV wide, and another zero could have counted. Its energy hasn't been tested against measurement."], "values": {"unscreened_plasma_energy_of_free_electrons_eV": 5.0, "least_unscreened_plasma_energy_over_polarisations_eV": 4.62, "polarisation_of_plasmon_and_onset": "along c", "lowest_plasmon_eV": 10.25, "interband_onset_eV": null, "reflectance_percent": {"450 nm": 75, "550 nm": 80, "633 nm": 77, "650 nm": 77}, "permittivity_at_633_nm": {"ε1": -19, "ε2": 15}, "interband_ε2": {"0.5 eV": 88, "0.75 eV": 66, "1 eV": 45, "1.25 eV": 31, "1.5 eV": 23, "2 eV": 14, "3 eV": 5.2, "5 eV": 1.8}, "plasmonic_quality_−ε1/ε2_at_633_nm": 1.2, "colour_CIELAB": {"L*": 91, "a*": -3, "b*": 3, "C*": 4}, "sunlight_absorbed_by_an_opaque_piece_percent": 22, "daylight_through_a_10_nm_film_percent": 29, "width_of_hyperbolic_range_eV": 0.0, "absorption_of_a_small_sphere_in_water_um2_per_um3": {"400 to 700 nm": 17, "700 to 1350 nm": 3.2}, "mean_interband_ε2_from_800_to_2500_nm": 47}, "structure": {"cell": {"a": 8.415, "c": 4.343}, "sites": [["Sr", "2a", 0, 0, 0], ["Mg", "8i", 0.163, 0.5873, 0], ["Cu", "4f", 0.2782, 0.2782, 0]], "relaxed_in": "r²SCAN", "starting_structure": "a calculated one from the Alexandria database"}, "ground_state": {"method": "r²SCAN", "program": "dft", "energy_above_hull_meV_per_atom": 45, "magnetic_order": "none"}, "notes_on_the_results": {"notes": ["The free electrons' plasma energy is 5.00 eV (4.6 across c and 5.7 along c). The plasmon is given for light polarised along c, where the crystal conducts best. With the transitions between bands, the lowest plasmon lies at 10.25 eV, where that polarisation's ε₁ rises through zero and ε₂, with the free electrons' part, is 0.50.", "For light polarised along c, the ε₂ of the transitions between bands is already over 1 at 0.3 eV, the lowest energy that is looked at, so no onset is given. A clear window, in which it stays under 1 just above the plasmon, is looked for only where the plasmon lies under 5 eV.", "At 633 nm, depending on the polarisation, it reflects 75% across c and 82% along c, a contrast of 6 points by the unrounded values.", "Between 0.5 and 5 eV, a small sphere of it in water absorbs with its most prominent peak at 4.90 eV, where its cross-section for each volume is 236 μm² per μm³ and ε is −2.6 + 1.8i for the polarisation that absorbs most. The sphere's plasmon needs ε₁ near −3.5 and a small ε₂."]}, "run_times": {"this_property": ["r²SCAN single point with independent-particle optics (14 atoms, 192 k-points, 96-point k-mesh for the optics, 187 bands, k·p interpolation between the k-points): 1.9 min on 4 vCPUs (AMD EPYC)."]}}